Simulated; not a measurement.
{"formula": "BaFe2S3", "space_group": "Pm", "property": "surface energy and band edges", "of": {"face": "(2 0 -1)", "terminations": ["S, with S at 0.87 Å and 2 Fe at 1.73 Å beneath it as cut", "S, with S at 1.13 Å beneath it as cut"]}, "method": {"name": "r²SCAN on a slab", "program": "dft"}, "notes": ["Those differ slightly, which adds to the error of any difference between the runs, and can by itself fail a check.", "The cut isn't flat, but goes round some atoms.", "The cut breaks 15.9 Ba–S (3.31 to 3.46 Å) bonds per nm², besides 2.6 Ba–S (4.05 to 4.09 Å) contacts, for the two new faces together.", "The slab's two sides differ, so its energy and stress are their means, and any pair of numbers is in the order of the terminations.", "The slab is bare and stoichiometric. A learned potential (PET-OMat) chose its cut and starting positions, from which r²SCAN relaxed it, with its middle held.", "The remaining notes are on the crystal's structure and ground state.", "The crystal's structure is within 0.1 Å of space group Amm2.", "r²SCAN can choose the wrong magnetic order, or give one to a crystal that really has none."], "caution": "Some of these results are doubtful; see the notes after them.", "values": {"mean_surface_energy_J_per_m2": null, "ionisation_energy_eV": null, "electron_affinity_eV": null}, "structure": {"cell": {"a": 7.314, "b": 5.238, "c": 7.32, "beta": 106}, "sites": [["Ba", "1a", 0, 0, 0], ["Ba", "1b", 0.3894, 0.5, 0.6129], ["Fe", "2c", 0.5454, 0.2394, 0.1621], ["Fe", "2c", 0.8427, 0.2397, 0.4551], ["S", "1a", 0.105, 0, 0.4717], ["S", "1a", 0.5231, 0, 0.8986], ["S", "1a", 0.5645, 0, 0.4422], ["S", "1b", 0.2905, 0.5, 0.1378], ["S", "1b", 0.8065, 0.5, 0.1934], ["S", "1b", 0.871, 0.5, 0.711]], "relaxed_in": "r²SCAN", "starting_structure": "a measured one from the Crystallography Open Database", "slab": {"atoms": 144, "thickness_A": 21.4, "surface_cell": {"a": 10.48, "b": 14.45, "gamma": 90.0}}}, "ground_state": {"method": "r²SCAN", "program": "dft", "energy_above_hull_meV_per_atom": 0, "magnetic_order": "antiferromagnetic"}, "notes_on_the_results": {"notes": ["The slab, or the cell that it's set against, may not have kept the crystal's state of spins and orbitals, since the slab has under a quarter of that cell's gap. So its figures are unreliable, and none is given as a value.", "The remaining notes are on the crystal's structure and ground state.", "The crystal's relaxation began in space group Cmcm with 12 atoms in the primitive cell, and didn't keep that symmetry.", "Without a U, the gap in r²SCAN of a compound with moments on an open d shell can be several times too narrow."], "on_the_method": {"known_error": "None applies, since it gives no value."}}, "run_times": {"this_property": ["The learned potential PET-OMat, first guess at the structure, which DFT may not use (24 atoms): 13 s on 4 vCPUs (AMD EPYC).", "The learned potential PET-OMat, screening and relaxations of candidate slabs, 6 runs (at most 96 atoms): from 78 s (1 face) to 5.1 min (12 faces) on 16 vCPUs (AMD EPYC), summing to 15 min.", "r²SCAN single point, 25 runs (spin-polarised): from 18 s (24 atoms, 24 k-points) to 6.4 min (144 atoms, 6 k-points, cell with vacuum) on 16 vCPUs (AMD EPYC), summing to 56 min.", "r²SCAN single point, 2 runs (144 atoms, spin-polarised, cell with vacuum): 19 min (24 k-points) and 22 min (36 k-points) on 32 vCPUs (Intel Xeon).", "r²SCAN single point (144 atoms, 4 k-points, spin-polarised, cell with vacuum): 24 min on 32 vCPUs (AMD EPYC).", "r²SCAN relaxation in a fixed cell, 5 runs (spin-polarised, cell with vacuum): from 98 s (72 atoms, 4 k-points, 7 steps) to 13 min (144 atoms, 6 k-points, 6 steps) on 16 vCPUs (AMD EPYC), summing to 31 min.", "r²SCAN relaxation in a fixed cell (144 atoms, 9 k-points, spin-polarised, cell with vacuum, 6 steps): 6.8 min on 32 vCPUs (AMD EPYC).", "r²SCAN single point with band energies, 3 runs (spin-polarised, cell with vacuum): from 12 min (120 atoms, 9 k-points, bands at 10 k-points) to 18 min (144 atoms, 6 k-points, bands at 12 k-points) on 16 vCPUs (AMD EPYC), summing to 49 min.", "r²SCAN single point with band energies (24 atoms, 12 k-points, bands at 1 k-point, spin-polarised): 38 s on 4 vCPUs (AMD EPYC).", "HSE06 single point with band energies (24 atoms, 12 k-points, bands at 9 k-points, spin-polarised): 3.6 min on 16 vCPUs (AMD EPYC).", "HSE06 single point, out of memory, 3 runs (4 k-points, spin-polarised, cell with vacuum): from 15 s (72 atoms) to 26 s (96 atoms) on 16 vCPUs (AMD EPYC), summing to 64 s.", "Together these used 80 vCPU-hours.", "These runs were for 6 cuts of its faces together."]}}